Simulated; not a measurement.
{"formula": "LaMg8Cu4", "space_group": "I4/mmm", "property": "optical response and colour of a metal", "method": {"name": "r²SCAN", "program": "dft", "known_error": "In our tests on 21 metals, its reflectance near 633 nm missed the measured one by 4 percentage points in the median, but by 19 to 28 in copper, TiN and AuAl₂, and in an earlier test by 38 in VN."}, "notes": ["The spectrum is that of independent particles, without local fields or spin–orbit coupling. The free electrons' damping isn't calculated, but taken as 0.1 eV. The transitions between bands are smeared by 0.1 eV, and their lifetimes, which would smooth peaks and dips, are left out.", "A reflectance is a flat surface's at normal incidence, and the colour is that of its mirror reflection in daylight. They and ε are means over polarisations. The film is free-standing and has that mean ε, and the sunlight is AM1.5G. The sphere is far smaller than the wavelength, and a value for a range is a mean over photon energy. The dip is the lowest clear local minimum from 390 to 750 nm, and its place is only rough.", "r²SCAN puts the filled d bands of Cu too high, so any transitions from them begin too low, in a true metal by some tenths of an eV. r²SCAN misplaces the f levels of La, so the transitions from or to them are unreliable.", "The lowest plasmon is taken as the first energy at which ε₁ rises through zero with an ε₂ under 2, or under 5 if that zero is sharp. The strongest peak of energy loss can lie far higher. Over 8 eV ε₁ often grazes zero, so the plasmon can be many eV wide, and another zero could have counted. Its energy hasn't been tested against measurement."], "values": {"unscreened_plasma_energy_of_free_electrons_eV": 4.12, "least_unscreened_plasma_energy_over_polarisations_eV": 3.98, "polarisation_of_plasmon_and_onset": "none, as they are those of the mean ε", "lowest_plasmon_eV": 11.49, "interband_onset_eV": null, "reflectance_percent": {"450 nm": 60, "550 nm": 72, "633 nm": 70, "650 nm": 70}, "permittivity_at_633_nm": {"ε1": -14, "ε2": 19}, "dip_in_reflectance": {"wavelength_nm": 430, "reflectance_percent": 57}, "interband_ε2": {"0.5 eV": 151, "0.75 eV": 70, "1 eV": 41, "1.25 eV": 25, "1.5 eV": 21, "2 eV": 18, "3 eV": 9.8, "5 eV": 3.5}, "plasmonic_quality_−ε1/ε2_at_633_nm": 0.75, "colour_CIELAB": {"L*": 87, "a*": -4, "b*": 8, "C*": 9}, "sunlight_absorbed_by_an_opaque_piece_percent": 27, "daylight_through_a_10_nm_film_percent": 26, "width_of_hyperbolic_range_eV": 0.0, "absorption_of_a_small_sphere_in_water_um2_per_um3": {"400 to 700 nm": 19, "700 to 1350 nm": 3.9}, "mean_interband_ε2_from_800_to_2500_nm": 52}, "structure": {"cell": {"a": 9.622, "c": 5.329}, "sites": [["La", "2a", 0, 0, 0], ["Mg", "8i", 0.345, 0, 0], ["Mg", "8j", 0.2808, 0.5, 0], ["Cu", "8f", 0.25, 0.25, 0.25]], "relaxed_in": "r²SCAN", "starting_structure": "a calculated one from the Alexandria database"}, "ground_state": {"method": "r²SCAN", "program": "dft", "energy_above_hull_meV_per_atom": 35, "magnetic_order": "none"}, "notes_on_the_results": {"notes": ["The free electrons' plasma energy is 4.12 eV (4.0 across c and 4.4 along c). With the transitions between bands, the lowest plasmon lies at 11.49 eV, where the mean ε₁ rises through zero and ε₂, with the free electrons' part, is 0.47.", "The mean ε₂ of the transitions between bands is already over 1 at 0.3 eV, the lowest energy that is looked at, so no onset is given. A clear window, in which it stays under 1 just above the plasmon, is looked for only where the plasmon lies under 5 eV.", "At 633 nm, depending on the polarisation, it reflects 69% across c and 73% along c, a contrast of 5 points by the unrounded values.", "The absorption of a small sphere of it in water has no strong, clear peak between 0.5 and 5 eV, but rises to 147 μm² per μm³ by 5 eV. The sphere's plasmon needs ε₁ near −3.5 and a small ε₂."]}, "run_times": {"this_property": ["r²SCAN single point with independent-particle optics (13 atoms, 256 k-points, 128-point k-mesh for the optics, 170 bands, k·p interpolation between the k-points): 1.8 min on 4 vCPUs (AMD EPYC)."]}}